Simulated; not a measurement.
{"formula": "BaAg2GeSe2S2", "space_group": "C2", "property": "spin–orbit splittings at the band edges", "method": {"name": "r²SCAN with spin–orbit coupling", "program": "dft", "known_error": "In our tests on 11 semiconductors with no atom heavier than tellurium, r²SCAN's split-off energies were typically 5% under the measured ones (in Carrier and Wei, arXiv:cond-mat/0403409), while its gaps are usually too narrow, and its spin splittings have had only one test against measurement (Sakano et al., arXiv:1205.3005)."}, "notes": ["The bands, and so the gap, were made self-consistent with spin–orbit coupling, with no atom moved.", "Coordinates of k are in the reciprocal axes of the conventional cell.", "The remaining notes are on the crystal's structure and ground state.", "r²SCAN+rVV10 puts Cu's and Ag's filled d levels too high, so such a compound's gap is typically 0.6 to 1.1 eV too narrow, and can close."], "caution": "Some of these results are doubtful; see the notes after them.", "values": {"r²SCAN_gap_without_the_coupling_eV": 0.78, "r²SCAN_gap_with_the_coupling_eV": 0.77, "valence_top_at": "zone-boundary point k = (1, 0, 0)", "conduction_bottom_at": "Γ", "valence_spin_splitting_meV": 0, "valence_spin_splitting_coefficient_α_eV_Å": 0.06, "conduction_spin_splitting_meV": 0, "conduction_spin_splitting_coefficient_α_eV_Å": "under 0.05"}, "structure": {"cell": {"a": 10.664, "b": 6.895, "c": 7.103, "beta": 130.57}, "sites": [["Ag", "4c", 0.1914, 0, 0.6772], ["Ba", "2a", 0, 0.9782, 0], ["Ge", "2b", 0, 0.5046, 0.5], ["Se", "4c", 0.1553, 0.3035, 0.8532], ["S", "4c", 0.1634, 0.6864, 0.4805]], "relaxed_in": "r²SCAN+rVV10", "starting_structure": "a calculated one from the Open Quantum Materials Database"}, "ground_state": {"method": "r²SCAN+rVV10", "program": "dft", "energy_above_hull_meV_per_atom": 4, "magnetic_order": "none"}, "notes_on_the_results": {"notes": ["r²SCAN's gap with the coupling, 0.77 eV, is well under HSE06's with spin–orbit coupling, 1.29, which can make the spin splittings many times too large.", "Without the coupling, neither edge is a threefold level that lies clear of the other bands, so no split-off energy is given.", "Spins at the valence edge: the band's two branches lie within 1 meV of each other. Near the zone-boundary point k = (1, 0, 0) they part by 2αk, with a linear coefficient α of 0.06 eV Å roughly along [1 0 3] and under 0.05 across it. The spins mix Rashba's pattern with Dresselhaus's. Their component along any one axis makes up at most 70% of their squared length, with each direction of k weighted by its splitting squared. Rashba's pattern makes up 52% of the spins' squared length, with the same weights.", "Spins at the conduction edge: the band's two branches lie within 1 meV of each other. Near Γ they have no splitting that is linear in k, or one with a coefficient under 0.05 eV Å. The fit gives about 0.032, which is too small to be resolved here."]}, "run_times": {"this_property": ["r²SCAN single point, 2 runs (8 atoms): 13 s (60 k-points) and 30 s (192 k-points) on 4 vCPUs (AMD EPYC).", "r²SCAN single point with band energies (8 atoms, 5×5×5 k-mesh, bands at 164 k-points): 19 s on 16 vCPUs (AMD EPYC).", "r²SCAN single point with band energies (8 atoms, 5×5×5 k-mesh, bands at 10 k-points): 20 s on 4 vCPUs (AMD EPYC).", "r²SCAN+SOC single point with band energies (8 atoms, 72 k-points, with a search for the band edges over many further k-points): 42 s on 16 vCPUs (AMD EPYC).", "Together these used 20 vCPU-minutes."]}}